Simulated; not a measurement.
{"material": "amorphous Si₈₄Al₁₆ oxide", "family": "silicate, aluminate and oxynitride glasses", "design": {"Al": 16, "Mg": 0, "Sr": 0, "La": 0, "Y": 0, "Sc": 0, "Ta": 0, "Ti": 0, "nitrogen": 0}, "nominal_atomic_percent": {"Si": 28.77, "Al": 5.48, "O": 65.75}, "method": "A learned potential (a NEP fitted to r²SCAN) cooled 16 melts of about 400 atoms from 4040 K at 7 K/ps in LAMMPS. Anions were kept from pairing in the melts, and any percentage of N in the name is of the anions. The densities and neighbours are the potential's, at 300 K, over the 16 that stayed amorphous. The mean coordination counts the anions around a cation, which lie within 2.4 Å of Al and 2.1 Å of Si. The neighbours are counted in the same way. The rest are means over small cells, which the potential quenched faster. r²SCAN in the DFT code relaxed the atoms without spin, in a cell whose volume the potential had set, and HSE06 was run on the result. A gap lies between a cell's highest filled and lowest empty levels at Γ, so tail and defect states count. The formation energy is from the elements' crystals and O₂ and N₂ molecules, with no correction. The quench is many orders of magnitude faster than any real melt's, and the glass has no hydrogen or pores, so a deposited film may be denser or lighter. This composition may crystallise or unmix when it is really melted.", "check_against_measurements": {"summary": "This method's density was compared with 56 measurements on bulk silicate, aluminate and oxynitride glasses, of which 23 were new after the potential's last refit. It was 4% low on average and 11% low at worst, in the only glass with Ta, and a change between two glasses was off by 3.7% (root mean square). Only one glass had Ti, and every one with nitrogen also had Mg, Sr, Sc, Y or La. The number density is the same quantity over the known mean mass, so it has the same errors. No deposited film was compared, and nor was any gap, formation energy or coordination number.", "properties": {"density": {"bar": "met", "least_change_taken_as_resolved": "8%"}, "number density": {"bar": "met", "least_change_taken_as_resolved": "8%"}}}, "density_g_per_cm3": {"mean": 2.221, "standard_error": 0.013}, "atoms_per_nm3": {"mean": 66.622, "standard_error": 0.381}, "mean_coordination": {"mean": 4.008, "standard_error": 0.004}, "formation_energy_ev_per_atom": {"mean": -2.918, "standard_error": 0.006}, "r2scan_gap_ev": {"mean": 4.784, "standard_error": 0.154}, "hse06_gap_ev": {"mean": 5.897, "standard_error": 0.155}, "each_glass_density_g_per_cm3": [2.268, 2.182, 2.27, 2.177, 2.156, 2.286, 2.309, 2.197, 2.268, 2.179, 2.161, 2.154, 2.253, 2.21, 2.243, 2.226], "neighbours": {"Al": {"O": {"number": 4.043, "distance_angstrom": 1.787}}, "Si": {"O": {"number": 4.002, "distance_angstrom": 1.626}}}, "small_cells": {"asked": 6, "relaxed": 6, "with_hse06": 6, "whose_relaxation_ended_early": 0, "with_crystalline_order": 0}, "run_times": ["a learned potential's quench at 7 K/ps in LAMMPS, 4 melts to a run, 4 runs (400 atoms): 4,204 to 4,544 s each on 4 vCPUs (AMD EPYC).", "a learned potential's quench of 6 small cells in LAMMPS (79 atoms): 260 s on 4 vCPUs (AMD EPYC).", "r²SCAN relaxation, 6 runs (79 to 81 atoms): 21 to 45 s each on 16 vCPUs (Intel Xeon).", "r²SCAN single point, 6 runs (79 to 81 atoms): 7 to 22 s each on 16 vCPUs (Intel Xeon).", "HSE06 single point, 6 runs (79 to 81 atoms): 17 to 43 s each on 16 vCPUs (Intel Xeon)."]}